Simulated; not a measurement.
{"material": "P2₁/c Pd₇Se₂(100) on P6₃/mmc Zn(0001)", "family": "joints between two conductors", "design": {"substrate": "Zn", "film": "Pd7Se2", "fit": 1}, "method": "One abrupt interface between two stoichiometric slabs in vacuum, at 0 K, with the film strained to the substrate. Each crystal was relaxed beforehand in r²SCAN+rVV10 in VASP. The learned potential PET-MAD ranked its faces and endings, and with D3 chose the arrangement, and but for a ferromagnet set the film's thinning and inner displacements and each slab's far face, which DFT holds as they are. r²SCAN+rVV10 in our DFT code (PAW, 480 eV, dipole correction) relaxed up to 6 Å on each side of the interface, and the same atoms of each slab alone, for up to three pairs of endings. The values are those of the pair with the highest work of separation less what its two cuts cost in the potential.", "check_against_measurements": {"summary": "The works were compared with published values for 30 pairs. The 6 pairs of solid elements, whose values rest on estimated surface energies, were 0.27 J/m² off (root mean square), but the 24 of a metal on a carbide, nitride or boride, mostly measured as liquid drops and then raised by 28% (the median by which the solid metals' calculated surface energies exceed their liquids' measured surface tensions), were 1.3 J/m² too high on average, and their differences hardly beat predicting none (1.15 against 1.26 J/m²). The work functions of 41 faces, nearly all of elements, were 0.31 eV off, and 0.11 eV too low on average. Works between other compounds, and the distance, are unchecked. About a fifth of the library was added after this comparison: most of its magnets, ordered alloys and semimetals, every crystal of over 24 atoms, and those with Pr, Nd or a noble gas.", "properties": {"work of separation": {"bar": "missed, with an error in a change of 1.18 J/m², against a bar of 0.45 and 1.44 for predicting no change", "least_change_taken_as_resolved": "1.45 J/m²"}, "contact potential": {"bar": "missed, with an error in a change of 0.41 eV, against a bar of 0.30 and 0.82 for predicting no change", "least_change_taken_as_resolved": "0.45 eV"}}}, "warnings": ["Nothing tests whether the two crystals would react, or whether this interface could be grown. Other faces, endings or oxygen contents can give very different values."], "caution": "Some of these results are doubtful; see the notes after them.", "substrate": {"formula": "Zn", "space_group": "P6_3/mmc", "lattice_lengths_A": [2.628, 2.628, 4.727], "face": "(0001)", "cells_in_the_ending": 1, "outer_planes_before_relaxing": "Zn, Zn at 2.4 Å", "bare_work_function_eV": 4.29}, "film": {"formula": "Pd7Se2", "space_group": "P2_1/c", "lattice_lengths_A": [5.568, 5.364, 9.458], "face": "(100)", "cells_in_the_ending": 1, "outer_planes_before_relaxing": "Pd₂, Pd₂ at 0.3 Å, Pd₂Se₂ at 1.4 Å, Pd₂ at 2.5 Å", "bare_work_function_eV": 5.03}, "fit": "1 cell of Pd₇Se₂(100) on 8 of Zn(0001), with [010] along [11-20], in 47.8 Å² and 94 atoms; the film is strained by −2.0% and −3.8% in the plane and +4.6% along its normal", "values": {"work_of_separation_J_per_m2": 2.43, "shortest_distance_across_A": 2.47, "contact_potential_eV": 0.74}, "standard_errors": {}, "definitions": {"work_of_separation_J_per_m2": "The energy to part the interface into two relaxed slabs, with the film still strained.", "shortest_distance_across_A": "The shortest distance between an atom of the substrate and one of the film.", "contact_potential_eV": "The film's work function less the substrate's, on the bare faces that join."}, "search": ["the learned potential PET-MAD, with D3's dispersion, relaxed 48 placings of 3 pairs of endings, and has a work of separation of 2.67 J/m² for this one", "Zn ends, before relaxing and in one cell of its face, in Zn, Zn at 2.4 Å", "Pd₇Se₂ ends, before relaxing and in one cell of its face, in Pd₂, Pd₂ at 0.3 Å, Pd₂Se₂ at 1.4 Å, Pd₂ at 2.5 Å"], "other_endings": ["in the same DFT with Pd₇Se₂ ending in Pd₂, Pd₂Se₂ at 1.0 Å, Pd₂ at 2.2 Å, Pd₂ at 2.6 Å, which ranks 0.23 J/m² behind: contact potential +0.56 eV and work of separation 2.37 J/m²", "in the same DFT with Pd₇Se₂ ending in Pd₂Se₂, Pd₂ at 1.2 Å, Pd₂ at 1.6 Å, Pd₂ at 2.0 Å, which ranks 0.88 J/m² behind: contact potential +0.65 eV and work of separation 1.55 J/m²"], "bonding": "shortest distance across 2.47 Å (Pd–Zn, the film's atom first); contacts within 1.17 times their covalent radii and 0.7 Å of both atoms' shortest: Pd–Zn 33.4 per nm² at 2.47–2.73 Å", "structure": {"cell_A": [[5.256, 0.0, 0.0], [0.0, 9.103, 0.0], [0.0, 0.0, 40.32]], "symbols": "Zn Zn Zn Zn Zn Zn Zn Zn Zn Zn Zn Zn Zn Zn Zn Zn Zn Zn Zn Zn Zn Zn Zn Zn Zn Zn Zn Zn Zn Zn Zn Zn Zn Zn Zn Zn Zn Zn Zn Zn Pd Pd Se Se Pd Pd Pd Pd Pd Pd Se Se Pd Pd Pd Pd Pd Pd Pd Pd Se Se Pd Pd Pd Pd Pd Pd Se Se Pd Pd Pd Pd Pd Pd Pd Pd Se Se Pd Pd Pd Pd Pd Pd Se Se Pd Pd Pd Pd Pd Pd", "substrate_atoms": 40, "positions_from_the_learned_potential_A": [[1.31, 0.76, 6.52], [5.25, 1.52, 8.89], [1.31, 0.76, 11.19], [0.1, 1.53, 13.57], [1.38, 0.64, 16.43], [3.93, 0.76, 6.52], [2.62, 1.52, 8.89], [3.94, 0.76, 11.19], [2.67, 1.5, 13.39], [4.06, 0.64, 15.59], [2.62, 3.03, 6.52], [1.31, 3.79, 8.89], [2.63, 3.03, 11.19], [1.26, 3.8, 13.38], [2.37, 2.94, 15.55], [1.31, 5.31, 6.52], [5.25, 6.07, 8.89], [1.31, 5.31, 11.19], [5.16, 6.08, 13.58], [1.19, 5.19, 15.6], [5.25, 3.03, 6.52], [3.94, 3.79, 8.89], [0.0, 3.03, 11.19], [3.91, 3.81, 13.56], [5.0, 2.94, 15.85], [3.93, 5.31, 6.52], [2.62, 6.07, 8.89], [3.94, 5.31, 11.19], [2.58, 6.05, 13.39], [3.88, 5.19, 16.41], [2.62, 7.59, 6.52], [1.31, 8.34, 8.89], [2.63, 7.59, 11.19], [1.35, 8.37, 13.57], [2.89, 7.5, 15.56], [5.25, 7.59, 6.52], [3.94, 8.34, 8.89], [5.26, 7.59, 11.19], [3.99, 8.35, 13.38], [0.26, 7.49, 15.85], [1.3, 0.39, 33.6], [3.96, 4.93, 33.61], [2.63, 2.83, 33.8], [2.63, 7.38, 33.8], [0.55, 7.04, 32.56], [4.71, 2.49, 32.56], [1.35, 4.42, 32.4], [3.91, 8.97, 32.39], [2.11, 1.88, 31.55], [3.15, 6.43, 31.56], [5.24, 5.51, 30.67], [0.01, 0.96, 30.66], [1.83, 8.45, 30.42], [3.42, 3.9, 30.42], [4.53, 7.76, 29.41], [0.72, 3.21, 29.41], [3.45, 1.37, 29.07], [1.81, 5.92, 29.07], [0.88, 0.75, 28.09], [4.38, 5.3, 28.09], [2.72, 3.5, 27.97], [2.53, 8.05, 27.97], [0.51, 7.35, 26.8], [4.75, 2.8, 26.8], [1.32, 4.74, 26.38], [3.94, 0.19, 26.38], [2.12, 2.13, 25.95], [3.14, 6.68, 25.95], [5.16, 5.97, 24.78], [0.09, 1.42, 24.78], [1.75, 8.73, 24.66], [3.51, 4.18, 24.66], [4.47, 8.13, 23.65], [0.79, 3.58, 23.65], [3.42, 1.68, 23.29], [1.84, 6.23, 23.29], [0.84, 1.07, 22.31], [4.42, 5.61, 22.32], [2.68, 3.89, 22.15], [2.56, 8.45, 22.17], [0.52, 7.65, 21.08], [4.74, 3.1, 21.07], [1.29, 5.0, 20.45], [3.95, 0.45, 20.47], [2.14, 2.4, 20.21], [3.11, 6.95, 20.22], [5.17, 6.43, 19.03], [0.08, 1.85, 19.03], [1.57, 9.02, 18.84], [3.7, 4.48, 18.83], [4.15, 8.39, 17.76], [1.11, 3.82, 17.77], [3.26, 1.95, 17.64], [2.01, 6.49, 17.65]], "relaxed_positions_A": [[1.31, 0.76, 6.52], [5.25, 1.52, 8.89], [1.31, 0.76, 11.19], [0.07, 1.52, 13.55], [1.38, 0.64, 16.44], [3.93, 0.76, 6.52], [2.62, 1.52, 8.89], [3.94, 0.76, 11.19], [2.66, 1.5, 13.42], [4.05, 0.65, 15.64], [2.62, 3.03, 6.52], [1.31, 3.79, 8.89], [2.63, 3.03, 11.19], [1.26, 3.8, 13.44], [2.39, 2.97, 15.63], [1.31, 5.31, 6.52], [5.25, 6.07, 8.89], [1.31, 5.31, 11.19], [5.19, 6.07, 13.55], [1.21, 5.2, 15.64], [5.25, 3.03, 6.52], [3.94, 3.79, 8.89], [0.0, 3.03, 11.19], [3.89, 3.82, 13.56], [5.03, 2.93, 15.83], [3.93, 5.31, 6.52], [2.62, 6.07, 8.89], [3.94, 5.31, 11.19], [2.6, 6.05, 13.42], [3.88, 5.2, 16.44], [2.62, 7.59, 6.52], [1.31, 8.34, 8.89], [2.63, 7.59, 11.19], [1.36, 8.37, 13.56], [2.87, 7.52, 15.63], [5.25, 7.59, 6.52], [3.94, 8.34, 8.89], [5.26, 7.59, 11.19], [4.0, 8.35, 13.44], [0.23, 7.48, 15.83], [1.3, 0.4, 33.65], [3.96, 4.95, 33.66], [2.63, 2.84, 33.86], [2.63, 7.4, 33.85], [0.55, 7.05, 32.62], [4.71, 2.5, 32.61], [1.35, 4.43, 32.45], [3.91, 8.98, 32.45], [2.11, 1.89, 31.61], [3.16, 6.44, 31.61], [5.24, 5.52, 30.72], [0.02, 0.97, 30.71], [1.83, 8.46, 30.47], [3.42, 3.91, 30.47], [4.53, 7.78, 29.47], [0.72, 3.22, 29.47], [3.45, 1.38, 29.12], [1.81, 5.93, 29.12], [0.88, 0.76, 28.14], [4.38, 5.31, 28.14], [2.72, 3.51, 28.02], [2.53, 8.06, 28.02], [0.51, 7.36, 26.85], [4.75, 2.81, 26.85], [1.32, 4.75, 26.43], [3.94, 0.2, 26.43], [2.12, 2.14, 26.0], [3.14, 6.69, 26.0], [5.16, 5.98, 24.83], [0.09, 1.43, 24.83], [1.75, 8.74, 24.71], [3.51, 4.19, 24.71], [4.47, 8.14, 23.7], [0.79, 3.59, 23.7], [3.42, 1.69, 23.34], [1.84, 6.24, 23.34], [0.83, 1.1, 22.35], [4.43, 5.65, 22.36], [2.71, 3.91, 22.22], [2.55, 8.46, 22.22], [0.53, 7.7, 21.06], [4.73, 3.15, 21.06], [1.31, 5.02, 20.54], [3.94, 0.47, 20.54], [2.14, 2.41, 20.27], [3.12, 6.96, 20.27], [5.14, 6.35, 19.09], [0.12, 1.79, 19.09], [1.67, 9.02, 18.86], [3.59, 4.47, 18.86], [4.24, 8.38, 17.82], [1.02, 3.83, 17.82], [3.29, 1.97, 17.69], [1.97, 6.52, 17.69]], "largest_force_eV_per_A": 0.02}, "notes_on_the_results": {"known_limit": "Where a line on other endings gives only their values, their warnings weren't printed. Such an ending may have a field, charge in its bands, next to no gap or rearranged atoms, as about half of those in a test of junctions did. "}, "run_times": ["structure search with the learned potential PET-MAD and D3 (94 atoms): 197 s on 16 vCPUs (Intel Xeon).", "r²SCAN+rVV10 relaxation of a slab in our DFT code, 7 runs (40 to 94 atoms): 24 to 347 s each on 16 vCPUs (AMD EPYC, Intel Xeon).", "r²SCAN+rVV10 single point of a slab in our DFT code, 7 runs (40 to 94 atoms): 36 to 390 s each on 16 vCPUs (AMD EPYC, Intel Xeon)."]}